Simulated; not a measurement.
{"material": "amorphous Ge₃₆In₅Se₅₉", "family": "infrared chalcogenide glasses", "design": {"base": "Se", "second": "In", "second_percent": 5, "third": "Ge", "third_percent": 36, "fourth": null, "fourth_percent": 0}, "nominal_atomic_percent": {"Ge": 36.0, "In": 5.0, "Se": 59.0}, "method": "One cell of this glass, which learned potentials quenched from the melt and DFT then relaxed. One cell's values scatter about the glass's. The melts were cooled under a load, which was chosen to bring six trial glasses near their measured densities. So fast a quench leaves more disorder than a real glass has, and the composition may really crystallise or unmix. VASP then calculated the cells in r²SCAN+rVV10 at one k-point, without spin. A cell counts as relaxed if no force is over 0.15 eV/Å. A learned potential proposes how the ions follow a strain or a field, and directions in which it slides are pinned. That can leave one cell's modulus a fifth too high. The moduli are Voigt's averages, an upper bound. Neighbours are counted within 0.4 Å of the sum of their covalent radii but not across four-membered rings, and their means are over the atoms. The mean bond length averages each kind of bond's median. The formation energy is from the elements' crystals and molecules, whose runs had their own cutoff and k-meshes, with no correction. The electrons' responses are plain r²SCAN's. The spectrum is of independent electrons on a finer mesh, with the empty bands raised by HSE06's shift. Tauc's line is fitted where α is 100,000 to 400,000 per cm. The index is at 1550 nm, from that spectrum alone. The index leaves out the defects' absorption, below the Tauc gap or under 0.25 eV in r²SCAN. A nearly gapless cell's index can be a fifth from the others'.", "check_against_measurements": {"summary": "Against measurements on chalcogenide films and glasses, this method's mean error, and its root-mean-square error in a change, were: density 3% low and 4% (32 cases, and 1 with no value); Young's modulus 14% low and 20% (32 cases); index 7% high and 11% (18 cases); dielectric constant κ 4% high and 24% (8 cases, and 2 with no value); Tauc gap 22% low and 29% (27 cases). Over amorphous materials of all sorts, they were 1% high and 2% for 50 bond lengths, and 1% high and 13% for 53 coordination numbers. Between like materials the Tauc gap did no better than predicting no change. There were too few cases to judge dielectric constant κ. No formation energy or thermal conductivity was compared.", "properties": {"density": {"bar": "met", "least_change_taken_as_resolved": "10%"}, "Young's modulus": {"bar": "missed, with an error in a change of 20%, against a bar of 13% and 44% for predicting no change", "least_change_taken_as_resolved": "22%"}, "refractive index": {"bar": "missed, with an error in a change of 11%, against a bar of 3.5% and 22% for predicting no change", "least_change_taken_as_resolved": "13%"}, "mean bond length": {"bar": "missed, with an error in a change of 2.7% among films, against a bar of 2% and 22% for predicting no change", "least_change_taken_as_resolved": "4%"}, "mean coordination number": {"bar": "missed, with an error in a change of 13% (15% among films), against a bar of 10% and 69% for predicting no change", "least_change_taken_as_resolved": "17%"}}, "failed": {"Tauc gap, between like materials": "an error in a change of 29%, against a bar of 9% and 24% for predicting no change"}}, "atoms_in_the_cell": {"Ge": 36, "In": 6, "Se": 59}, "density_g_per_cm3": 4.677, "youngs_modulus_gpa": 27.626, "mean_coordination": 2.871, "mean_bond_length_angstrom": 2.469, "formation_energy_ev_per_atom": -0.238, "static_dielectric_constant": 15.032, "refractive_index": 2.918, "tauc_gap_ev": 1.138, "bulk_modulus_gpa": 19.3, "shear_modulus_gpa": 10.95, "electronic_dielectric_constant": 8.176, "hse06_gap_between_levels_at_gamma_ev": 1.405, "failures": [], "structure_from_the_learned_potential": {"cubic_cell_side_angstrom": 14.061, "positions_angstrom": {"Ge": [[4.508, 4.308, 13.499], [4.948, 3.52, 8.103], [0.104, 4.331, 6.762], [11.57, 11.374, 7.117], [3.892, 13.601, 12.582], [2.302, 9.317, 8.209], [0.306, 1.526, 8.989], [4.874, 5.34, 1.802], [3.106, 9.616, 1.938], [2.495, 11.343, 5.154], [6.128, 7.999, 13.515], [5.616, 0.253, 0.177], [13.263, 7.382, 7.441], [9.809, 8.319, 13.805], [13.235, 8.058, 12.791], [11.74, 4.054, 8.189], [14.021, 11.424, 4.649], [10.27, 10.2, 3.014], [7.786, 7.301, 3.663], [13.507, 2.96, 2.865], [12.029, 13.902, 1.567], [3.546, 7.426, 4.351], [2.266, 6.383, 11.879], [2.133, 5.484, 7.754], [6.663, 0.454, 7.179], [7.407, 11.296, 9.366], [8.42, 11.409, 6.162], [6.999, 4.298, 5.453], [7.936, 2.576, 9.939], [11.953, 13.608, 11.209], [4.576, 10.238, 10.93], [11.225, 10.593, 11.425], [11.577, 2.034, 11.573], [9.926, 6.297, 6.031], [0.737, 0.643, 12.436], [7.776, 1.427, 13.663]], "In": [[1.349, 6.147, 1.517], [12.724, 1.12, 5.597], [11.449, 4.96, 14.06], [2.019, 13.952, 1.945], [5.363, 0.095, 3.574], [8.509, 12.139, 0.589]], "Se": [[10.957, 7.285, 7.99], [1.434, 8.269, 3.286], [11.473, 1.746, 3.378], [3.203, 4.272, 9.508], [6.081, 9.228, 9.467], [0.382, 6.353, 9.215], [11.938, 12.172, 13.129], [10.298, 7.046, 3.839], [4.765, 6.401, 12.12], [11.985, 1.525, 8.069], [4.409, 12.564, 10.476], [6.266, 12.156, 6.998], [2.92, 13.677, 4.525], [1.413, 8.151, 13.646], [13.745, 12.971, 6.45], [6.504, 2.459, 11.786], [4.204, 1.574, 1.698], [2.021, 4.516, 13.569], [11.044, 2.374, 13.837], [4.524, 4.276, 5.933], [2.988, 4.915, 3.228], [4.693, 1.158, 8.25], [4.274, 10.134, 4.197], [5.004, 7.823, 1.772], [9.413, 9.087, 11.579], [13.702, 2.913, 10.972], [10.068, 3.604, 10.453], [10.281, 3.958, 6.202], [7.18, 1.198, 4.993], [10.614, 12.231, 9.801], [5.04, 10.176, 13.21], [7.575, 6.813, 6.19], [2.965, 11.494, 7.502], [9.032, 9.952, 7.885], [13.902, 12.277, 2.444], [10.016, 12.792, 2.607], [11.978, 8.876, 0.589], [12.941, 5.208, 2.268], [7.064, 4.413, 8.705], [12.207, 9.918, 4.866], [8.006, 10.314, 4.147], [0.09, 13.382, 10.253], [5.992, 12.431, 1.684], [13.178, 9.425, 10.837], [0.082, 9.583, 7.447], [2.423, 9.268, 10.566], [8.264, 9.553, 1.025], [9.142, 6.117, 0.151], [0.521, 1.892, 1.127], [8.588, 0.782, 8.512], [10.062, 13.081, 6.102], [13.623, 6.277, 5.415], [8.267, 13.372, 12.467], [6.936, 4.754, 2.934], [0.736, 2.714, 4.895], [3.463, 7.482, 7.173], [2.908, 1.514, 11.725], [12.747, 5.898, 12.059], [2.083, 12.529, 13.748]]}}, "structure_relaxed_by_dft": {"cubic_cell_side_angstrom": 14.14, "positions_angstrom": {"Ge": [[4.55, 4.273, 13.608], [5.015, 3.571, 8.166], [0.055, 4.416, 6.699], [11.63, 11.48, 7.3], [3.908, 13.656, 12.631], [2.323, 9.331, 8.21], [0.358, 1.437, 9.148], [4.889, 5.346, 1.821], [3.152, 9.705, 1.854], [2.454, 11.369, 5.17], [6.164, 7.987, 13.545], [5.6, 0.297, 0.152], [13.367, 7.432, 7.477], [9.874, 8.374, 13.947], [13.287, 8.093, 12.848], [11.901, 4.111, 8.317], [14.069, 11.503, 4.691], [10.329, 10.365, 3.0], [7.812, 7.332, 3.727], [13.611, 2.964, 2.827], [12.096, 13.99, 1.561], [3.603, 7.532, 4.317], [2.235, 6.333, 11.915], [2.125, 5.491, 7.764], [6.734, 0.5, 7.199], [7.407, 11.455, 9.361], [8.521, 11.568, 6.168], [7.126, 4.288, 5.538], [7.963, 2.573, 10.045], [11.936, 13.659, 11.363], [4.624, 10.274, 10.952], [11.257, 10.617, 11.528], [11.607, 2.018, 11.707], [10.046, 6.32, 6.062], [0.696, 0.578, 12.536], [7.736, 1.548, 13.806]], "In": [[1.389, 6.182, 1.514], [12.794, 1.138, 5.63], [11.518, 4.966, 0.021], [2.012, 13.982, 1.945], [5.366, 0.024, 3.575], [8.543, 12.255, 0.582]], "Se": [[11.058, 7.369, 8.0], [1.485, 8.345, 3.226], [11.586, 1.735, 3.364], [3.214, 4.293, 9.537], [6.143, 9.343, 9.438], [0.422, 6.407, 9.261], [11.963, 12.163, 13.27], [10.31, 6.997, 3.833], [4.75, 6.381, 12.188], [12.118, 1.574, 8.126], [4.387, 12.6, 10.518], [6.328, 12.283, 6.97], [2.904, 13.705, 4.535], [1.404, 8.154, 13.656], [13.858, 13.087, 6.482], [6.457, 2.502, 11.845], [4.18, 1.568, 1.728], [2.056, 4.504, 13.678], [11.08, 2.377, 13.979], [4.653, 4.321, 5.981], [3.002, 4.948, 3.257], [4.785, 1.202, 8.321], [4.253, 10.216, 4.16], [5.009, 7.852, 1.707], [9.466, 9.079, 11.71], [13.78, 2.841, 11.14], [10.129, 3.565, 10.553], [10.486, 3.99, 6.279], [7.196, 1.202, 4.978], [10.569, 12.304, 9.962], [5.121, 10.203, 13.232], [7.689, 6.812, 6.254], [2.978, 11.512, 7.509], [9.128, 10.105, 7.897], [13.939, 12.33, 2.456], [10.044, 12.948, 2.624], [12.07, 8.937, 0.59], [13.055, 5.222, 2.261], [7.146, 4.434, 8.787], [12.209, 10.062, 4.977], [8.078, 10.427, 4.197], [14.117, 13.365, 10.364], [5.986, 12.486, 1.619], [13.204, 9.45, 10.875], [0.072, 9.649, 7.524], [2.507, 9.23, 10.571], [8.33, 9.645, 1.072], [9.223, 6.168, 0.265], [0.515, 1.861, 1.085], [8.673, 0.859, 8.523], [10.179, 13.22, 6.192], [13.749, 6.408, 5.394], [8.33, 13.599, 12.576], [6.944, 4.786, 3.006], [0.72, 2.752, 4.886], [3.448, 7.511, 7.089], [2.837, 1.453, 11.764], [12.751, 5.936, 12.12], [2.131, 12.55, 13.818]]}}, "run_times": ["melt and quench on a learned NEP in LAMMPS, and an anneal on PET-MAD-S 1.6, 6 runs (99 to 101 atoms): 1,056 to 1,252 s each on 4 vCPUs (AMD EPYC).", "r²SCAN+rVV10 relaxation in VASP, 6 runs (99 to 101 atoms): 247 to 1,606 s each on 16 vCPUs (AMD EPYC, Intel Xeon).", "r²SCAN response to a field in VASP, 4 runs (99 to 101 atoms): 1,816 to 3,282 s each on 16 vCPUs (AMD EPYC).", "r²SCAN+rVV10 force constants in VASP, 4 runs (99 to 101 atoms): 345 to 1,244 s each on 16 vCPUs (AMD EPYC, Intel Xeon).", "r²SCAN+rVV10 elastic constants in VASP, 6 runs (99 to 101 atoms): 639 to 1,189 s each on 16 vCPUs (AMD EPYC, Intel Xeon).", "HSE06 levels in VASP, 4 runs (99 to 101 atoms): 152 to 202 s each on 16 vCPUs (AMD EPYC, Intel Xeon).", "r²SCAN optical spectrum in VASP, 4 runs (99 to 101 atoms): 572 to 738 s each on 16 vCPUs (AMD EPYC)."]}